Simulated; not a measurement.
{"formula": "Cs3Bi2Br9", "space_group": "P-3m1", "property": "an insulator's quasiparticle gap, as photoemission measures it", "method": {"name": "a repeat of G₀W₀, starting from the crystal as relaxed in r²SCAN+rVV10", "program": "VASP 6.6.1", "settings": {"start": "r²SCAN"}, "as_run": ["G₀W₀ was repeated only on a coarser k-mesh and with the smaller bases, with no estimate of the repeat's own error. The corrections for finer meshes and for the largest basis are our DFT code's in both results, and are unchecked."], "by_quantity": ["band gap, least direct gap: G₀W₀ from r²SCAN"], "the_first_calculation_in_general": "One step of many-body perturbation theory corrects a starting functional's band edges for screened exchange and correlation. Excitons, phonons and spin–orbit coupling, which usually lower absorption edges, are left out. Started from r²SCAN it averaged 0.1 eV above 24 simple solids' measured gaps, and started from HSE06 0.3, scattering by 0.2. From r²SCAN, shallow filled d levels left gaps too narrow, by 1.4 eV in CuCl and 0.5 in ZnO, probably partly because our basis is incomplete. Our DFT code calculates the quasiparticle levels. Our own scripts extrapolate them in plane waves and k-points, interpolate the corrections onto the crystal's denser bands, and for heavy atoms may estimate spin–orbit coupling from its effect in r²SCAN."}, "notes": ["VASP repeated G₀W₀ from r²SCAN on the ground state's structure, with its own PAW files, on 1 k-point. A band edge lies off that mesh, so the two codes are taken to differ there as they do on it. VASP also repeated the runs that extrapolate the basis, up to a cutoff of 165 eV in the screening, on a coarse mesh. The corrections for finer meshes and higher cutoffs are our DFT code's."], "caution": "Some of these results are doubtful; see the notes after them.", "values": {"band_gap_by_G₀W₀_from_r²SCAN_in_eV": 4.13, "least_direct_gap_by_G₀W₀_from_r²SCAN_in_eV": 4.15, "excess_of_the_least_direct_gap_over_the_band_gap_by_G₀W₀_from_r²SCAN_in_eV": 0.03}, "structure": {"cell": {"a": 7.896, "c": 9.798}, "sites": [["Cs", "1a", 0, 0, 0], ["Cs", "2d", "1/3", "2/3", 0.336], ["Bi", "2d", "1/3", "2/3", 0.8068], ["Br", "3e", 0.5, 0, 0], ["Br", "6i", 0.1638, 0.8362, 0.6593]], "relaxed_in": "r²SCAN+rVV10", "starting_structure": "a measured one from the Crystallography Open Database"}, "notes_on_the_results": {"notes": ["Band gap by G₀W₀: 4.13 eV with VASP's runs in place of those of our DFT code, against 4.09 from our DFT code alone. The least direct gap is 4.15 eV, against 4.12.", "G₀W₀ was repeated only on a coarser k-mesh and with the smaller bases, with no estimate of the repeat's own error. The corrections for finer meshes and for the largest basis are our DFT code's in both results, and are unchecked."]}, "run_times": {"this_calculation": ["VASP, G₀W₀@r²SCAN quasiparticle energies with their ground state, 2 runs (14 atoms, 1 k-point): 9.6 min (1,344 bands, 100 eV screening cutoff) and 10 min (1,440 bands, 105 eV screening cutoff) on 16 vCPUs (Intel Xeon).", "VASP, G₀W₀@r²SCAN quasiparticle energies with their ground state (14 atoms, 1 k-point, 2,700 bands, 165 eV screening cutoff): 26 min on 60 vCPUs (Intel Xeon).", "Together these used 31 vCPU-hours."]}}